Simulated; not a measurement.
{"formula": "BaLu2O4", "space_group": "Cmcm", "property": "lattice thermal conductivity", "of": {"temperature_K": 300}, "method": {"name": "the phonons' Boltzmann equation with three-phonon, four-phonon and isotope scattering, and wave-like tunnelling between branches, on forces from r²SCAN", "program": "The DFT code, phono3py 4.13 and FourPhonon 1.3, with our own scripts for the force constants", "known_error": "In our test of r²SCAN near 300 K on 44 crystals that are bonded in three dimensions, it lay typically 13% above single crystals' measured values and 50% above polycrystals', and one in ten was off by a factor of 2."}, "notes": ["The crystal is taken as perfectly ordered, and any mixing of its elements on one kind of site, as in a solid solution, would usually lower the conductivity, and greatly if their masses differ widely.", "The conductivity is a mean over directions, for the perfect lattice as it is at 0 K, whether or not that survives to this temperature.", "The force constants were fitted to the forces in 100 randomly displaced supercells, with Born charges found by perturbation theory with r²SCAN.", "The strongest bonds set the cubic forces' share, which says little of a loosely held atom.", "The carriers' medians are weighted by the heat that each mode carries, and that of the free path needn't be the product of the other two. These medians follow whichever modes still carry the heat, so more scattering can raise them.", "Branches are counted from the lowest at each wavevector.", "The phonons' mesh has 650 wavevectors, and a listed mode's share of the heat is that of all its equivalent wavevectors together. The modes nearest Γ also stand for the longer waves that the mesh misses, so their shares, and those of the lowest frequencies, depend on the mesh.", "Tunnelling between branches is in the conductivity, and is left out of the shares of the heat and of the medians.", "Wavevectors q are in the reciprocal axes of the conventional cell.", "The remaining notes are on the crystal's structure and ground state.", "The gap in r²SCAN is typically 20 to 30% too narrow, by our tests."], "caution": "Some of these results are doubtful; see the notes after them.", "structure": {"cell": {"a": 3.36, "b": 11.074, "c": 11.287}, "sites": [["Ba", "4c", 0, 0.1125, 0.25], ["Lu", "8f", 0, 0.3654, 0.0703], ["O", "4a", 0, 0, 0], ["O", "4c", 0, 0.4332, 0.25], ["O", "8f", 0, 0.2603, 0.601]], "relaxed_in": "r²SCAN", "starting_structure": "a calculated one from the Materials Project"}, "values": {"conductivity_W_per_m_K": 7.5, "conductivity_by_axis_W_per_m_K": {"a": 10, "b": 6.3, "c": 6.1}, "isotopically_pure_conductivity_W_per_m_K": 7.5, "conductivity_in_100_nm_grains_W_per_m_K": 5.2, "conductivity_by_axis_within_one_100_nm_grain_W_per_m_K": {"a": 7.9, "b": 4.1, "c": 3.7}, "frequency_below_which_heat_is_carried_in_100_nm_grains_cm-1": {"50%": 90, "90%": 172}, "percent_of_heat_by_the_lowest_three_branches_in_100_nm_grains": 32, "lattice_thermal_diffusivity_mm2_per_s": 3.2, "isochoric_heat_capacity_MJ_per_m3_K": 2.35, "heat_carriers": {"median_free_path_nm": 27, "median_speed_km_per_s": 2.4, "median_lifetime_ps": 10, "percent_of_heat_capacity_that_carries_half_the_heat": 1.8}, "frequency_below_which_heat_is_carried_cm-1": {"50%": 68, "90%": 147}, "percent_of_heat_by_frequency_cm-1": {"0 to 20": 7, "20 to 40": 17, "40 to 60": 20, "60 to 80": 11, "80 to 100": 12, "100 to 120": 12, "120 to 140": 8, "140 to 160": 4, "160 to 180": 2, "180 to 200": 1, "over 200": 5}, "percent_of_heat_by_branch": {"1": 14, "2": 15, "3": 16, "4": 7, "5": 7, "6": 2, "7 to 42": 39}, "modes_that_carry_the_most_heat": [{"branch": 3, "at": "q = (0, 1/5, 1/5)", "equivalent_wavevectors": 4, "frequency_cm-1": 44, "speed_km_per_s": 5.1, "lifetime_ps": 39, "percent_of_heat": 2.6}, {"branch": 3, "at": "q = (0, 0, 1/5)", "equivalent_wavevectors": 2, "frequency_cm-1": 29, "speed_km_per_s": 4.9, "lifetime_ps": 72, "percent_of_heat": 2.4}, {"branch": 3, "at": "q = (0, 1/5, 0)", "equivalent_wavevectors": 2, "frequency_cm-1": 30, "speed_km_per_s": 4.9, "lifetime_ps": 67, "percent_of_heat": 2.3}, {"branch": 1, "at": "q = (0, 1/5, 1/5)", "equivalent_wavevectors": 4, "frequency_cm-1": 20, "speed_km_per_s": 2.2, "lifetime_ps": 140, "percent_of_heat": 1.8}, {"branch": 3, "at": "q = (1/13, 0, 1/5)", "equivalent_wavevectors": 4, "frequency_cm-1": 47, "speed_km_per_s": 4.9, "lifetime_ps": 24, "percent_of_heat": 1.7}, {"branch": 2, "at": "q = (1/13, 1/5, 1/5)", "equivalent_wavevectors": 8, "frequency_cm-1": 37, "speed_km_per_s": 3.1, "lifetime_ps": 31, "percent_of_heat": 1.5}, {"branch": 2, "at": "q = (1/13, 0, 1/5)", "equivalent_wavevectors": 4, "frequency_cm-1": 29, "speed_km_per_s": 3.0, "lifetime_ps": 54, "percent_of_heat": 1.5}, {"branch": 1, "at": "q = (0, 0, 1/5)", "equivalent_wavevectors": 2, "frequency_cm-1": 14, "speed_km_per_s": 2.3, "lifetime_ps": 200, "percent_of_heat": 1.5}], "heat_capacity_weighted_anharmonic_linewidth_percent_of_frequency": 2.3, "cubic_forces_at_classical_thermal_displacements_percent_of_harmonic": 16, "four_phonon_percent_of_heat_carrying_phonons_scattering": 7, "tunnelling_percent_of_conductivity": 4}, "ground_state": {"method": "r²SCAN", "program": "dft", "energy_above_hull_meV_per_atom": 45, "magnetic_order": "none"}, "notes_on_the_results": {"notes": ["The conductivity would be 8% higher without four-phonon scattering, and 4% lower in the relaxation-time approximation.", "Our own correction for the longest sound waves, which phono3py's mesh samples poorly, gives 10% of the conductivity.", "The grains' walls are taken to scatter every phonon. The conductivity in grains includes 0.33 W/(m K) of tunnelling, which was calculated again with the walls' scattering added to the modes' widths. The values by axis within one grain include tunnelling.", "Tunnelling isn't calculated again for the mean values without four-phonon scattering and with one isotope of each element, but is held at 0.33 W/(m K).", "By the fitted force constants, the lowest optical mode at Γ is 47 cm⁻¹, moving the atoms mostly along a, with 94% of its kinetic energy on Lu; and the lowest mode of the waves that double the cell, at q = (0, 0, 1/2), is 32 cm⁻¹, moving the atoms mostly along a, with 74% of its kinetic energy on Lu and 17% on Ba. Under 40 cm⁻¹ the fit can be off by tens of cm⁻¹, and can hide a weak instability. A mode can be low because its atoms are heavy, so these shares needn't show which atom is held most loosely.", "A separate calculation of its harmonic spectrum, by frozen waves, found no imaginary mode at its own wavevectors.", "The remaining notes are on the crystal's structure and ground state.", "The crystal lies 45 meV per atom above another structure of this formula, one from the Materials Project in space group Pnma."]}, "run_times": {"this_property": ["Drawing of randomly displaced supercells: 2 s on 4 vCPUs (Intel Xeon).", "r²SCAN single point, 62 runs: from 9 s (42 atoms, 4 k-points) to 77 s (42 atoms, 8 k-points) on 4 vCPUs, summing to 26 min.", "r²SCAN single point, 42 runs: from 8 s (70 atoms, 4 k-points) to 30 s (70 atoms, 2×2×2 k-mesh) on 16 vCPUs (AMD EPYC), summing to 11 min.", "r²SCAN DFPT permittivity and Born charges with their ground state (14 atoms, 48 k-points, further k-points of its own for the field's response): 54 s on 4 vCPUs (Intel Xeon 6975P-C).", "phono3py and FourPhonon, phonon Boltzmann transport with three-phonon scattering and randomly sampled four-phonon processes, after a fit of force constants to given forces (14 atoms, 650 three-phonon q-points): 4.2 min on 16 vCPUs (Intel Xeon).", "Together these used 6.0 vCPU-hours."]}}